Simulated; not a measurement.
{"formula": "InGeTe3", "space_group": "P-31m", "property": "Seebeck coefficient against doping and temperature", "of": {"carriers": "holes"}, "method": {"name": "Boltzmann equation at a constant relaxation time, on r²SCAN's bands with spin–orbit coupling and without rVV10", "program": "The DFT code and BoltzTraP2 26.3.1", "known_error": "In our tests on 18 doped crystals with gaps under 1 eV in r²SCAN, it missed 76 measured coefficients by 24 μV/K in the median, and nine in ten by under 100."}, "notes": ["BoltzTraP2 interpolated the bands from 188 k-points that symmetry leaves distinct, and misses further points near the edges by about 2 meV.", "Each mass is that of one parabolic band with as many holes and the same conductivity or Seebeck coefficient. Those are of the holes alone, and count the undoped crystal's own among them.", "The values without an axis are for grains of all orientations side by side.", "While one sign of carrier conducts, the coefficient depends on how the relaxation time changes with energy, and not on its length. The second set of values has scattering in proportion to the density of states, which in doped crystals missed measurements by more, nearly always falling short, and sometimes had the wrong sign.", "Doping only moves the Fermi level in the static crystal's bands, which is crude at 10²¹ per cm³. Phonon drag and polarons are left out, and whether the crystal can be so doped or so heated isn't calculated.", "The remaining notes are on the crystal's structure and ground state.", "Without spin–orbit coupling, a narrow gap in r²SCAN+rVV10 of a compound of Sb, Te, Hg or Tl can be too wide as well as too narrow.", "With spin–orbit coupling a gap in r²SCAN+rVV10 is usually too narrow, so it needn't be nearer the real one than the gap without."], "caution": "Some of these results are doubtful; see the notes after them.", "values": {"net_doping_per_cm3": [1e+18, 1e+19, 1e+20, 1e+21], "seebeck_coefficient_microvolt_per_K": {"300 K": [362, 182, 104, 64], "600 K": [476, 351, 208, 106], "900 K": [-42, 316, 283, 139]}, "seebeck_coefficient_with_scattering_by_density_of_states_microvolt_per_K": {"300 K": [294, 114, -20, -3], "600 K": [383, 217, 50, -15], "900 K": [40, 228, 121, 2]}, "seebeck_coefficient_by_axis_microvolt_per_K": {"a": {"300 K": [360, 179, 89, 61], "600 K": [478, 333, 188, 95], "900 K": [14, 324, 263, 124]}, "c": {"300 K": [399, 236, 208, 71], "600 K": [467, 468, 296, 132], "900 K": [-171, 286, 349, 172]}}, "conductivity_over_relaxation_time_1e18_per_ohm_m_s": {"300 K": [0.1, 0.96, 6.3, 34], "600 K": [0.069, 0.61, 4.8, 29], "900 K": [0.34, 0.5, 3.6, 25]}, "conductivity_over_relaxation_time_by_axis_1e18_per_ohm_m_s": {"a": {"300 K": [0.14, 1.3, 8.2, 37], "600 K": [0.089, 0.79, 5.9, 31], "900 K": [0.35, 0.57, 4.2, 26]}, "c": {"300 K": [0.018, 0.18, 2.5, 28], "600 K": [0.029, 0.24, 2.6, 26], "900 K": [0.31, 0.35, 2.5, 23]}}, "undoped_seebeck_coefficient_microvolt_per_K": {"300 K": 196, "600 K": -29, "900 K": -107}, "undoped_seebeck_coefficient_with_scattering_by_density_of_states_microvolt_per_K": {"300 K": 472, "600 K": 170, "900 K": -7}, "undoped_seebeck_coefficient_by_axis_microvolt_per_K": {"a": {"300 K": 423, "600 K": 89, "900 K": -51}, "c": {"300 K": -745, "600 K": -355, "900 K": -228}}, "undoped_conductivity_over_relaxation_time_1e18_per_ohm_m_s": {"300 K": 5.3e-05, "600 K": 0.028, "900 K": 0.34}, "undoped_conductivity_over_relaxation_time_by_axis_1e18_per_ohm_m_s": {"a": {"300 K": 6.4e-05, "600 K": 0.031, "900 K": 0.35}, "c": {"300 K": 3.1e-05, "600 K": 0.023, "900 K": 0.33}}, "undoped_carriers_of_each_sign_per_cm3": {"300 K": 310000000000000.0, "600 K": 2.2e+17, "900 K": 3.4e+18}, "fermi_level_below_the_valence_band_top_eV": {"300 K": [-0.04, 0.03, 0.14, 0.28], "600 K": [-0.17, -0.05, 0.09, 0.26], "900 K": [-0.25, -0.17, 0.01, 0.23]}, "conductivity_mass_in_electron_masses": {"300 K": [0.28, 0.29, 0.45, 0.84], "600 K": [0.45, 0.46, 0.58, 0.96], "900 K": [0.71, 0.72, 0.79, 1.1]}, "seebeck_mass_in_electron_masses": {"300 K": [0.36, 0.38, 0.82, 2.2], "600 K": [0.72, 0.77, 1.1, 1.9], "900 K": [1.2, 1.2, 1.4, 1.8]}, "highest_power_factor_over_relaxation_time_1e10_W_per_m_K2_s": {"300 K": 15, "600 K": 35, "900 K": 49}, "doping_at_that_power_factor_per_cm3": {"300 K": 6e+20, "600 K": 7e+20, "900 K": 8e+20}, "seebeck_coefficient_at_that_power_factor_microvolt_per_K": {"300 K": 78, "600 K": 127, "900 K": 155}, "with_a_coefficient_of_at_least_100_microvolt_per_K": {"highest_power_factor_over_relaxation_time_1e10_W_per_m_K2_s": {"300 K": 11}, "doping_at_that_power_factor_per_cm3": {"300 K": 2e+20}, "seebeck_coefficient_at_that_power_factor_microvolt_per_K": {"300 K": 100}}, "gap_of_these_bands_eV": 0.52}, "structure": {"cell": {"a": 7.145, "c": 7.215}, "sites": [["In", "2c", "1/3", "2/3", 0], ["Ge", "2e", 0, 0, 0.1667], ["Te", "6k", 0.3468, 0, 0.2639]], "relaxed_in": "r²SCAN+rVV10", "starting_structure": "a calculated one, made by putting other elements into a structure from the Materials Project or the Crystallography Open Database and relaxing it with the learned potential PET-OMat"}, "ground_state": {"method": "r²SCAN+rVV10", "program": "dft", "energy_above_hull_meV_per_atom": 0, "magnetic_order": "none"}, "notes_on_the_results": {"notes": ["The undoped crystal's own electrons and holes change the coefficient by 10 μV/K or more up to 10¹⁸ per cm³ at 600 K and up to 10¹⁹ at 900 K, and the second set's often at heavier doping and lower temperature too. Those values, of which some even have their sign reversed, hang on the gap, and on giving electrons and holes the same relaxation time. r²SCAN usually makes a gap too narrow. HSE06 gives these bands a gap of 0.78 eV.", "The bands have a gap of 0.52 eV, against a gap of 0.75 eV without spin–orbit coupling.", "Within 0.3 eV of their top, the valence bands have maxima at A (one valley), at a point near k = (0.37, 0.27, 0.1) (2 valleys, 0.17 eV lower) and at a point near k = (0.33, 0.33, 0.1) (2 valleys, 0.21 eV lower). Here k is in the reciprocal axes of the conventional cell. Valleys with a barrier of under 15 meV between them count as one.", "The undoped values hang on the gap, and the coefficient above all on the assumption that electrons and holes have the same relaxation time. At 600 K the two sets disagree even in its sign, so the bands alone don't settle it. At 300 K they hold only for a perfect crystal, since a real one's defects can outnumber so few carriers.", "The highest power factor is sought among the dopings of 10¹⁷ to 10²¹ per cm³ that give the coefficient the carriers' own sign, and leave the Fermi level within 0.5 eV of the gap. At 300 K its coefficient is under 100 μV/K in size, so the carriers' own conduction of heat would leave a poor thermoelectric."]}, "run_times": {"this_property": ["r²SCAN single point, 2 runs (10 atoms): 10 s (4×4×4 k-mesh) and 15 s (150 k-points) on 4 vCPUs (AMD EPYC).", "r²SCAN single point with band energies (10 atoms, 81 k-points, bands at 65 k-points): 20 s on 16 vCPUs (Intel Xeon).", "r²SCAN single point with band energies, 3 runs (10 atoms, 81 k-points): from 15 s (bands at 21 k-points) to 24 s (bands at 54 k-points) on 4 vCPUs (AMD EPYC), summing to 57 s.", "r²SCAN+SOC single point with band energies, 4 runs (10 atoms, 4×4×4 k-mesh): from 10 s (bands at 3 k-points) to 40 s (bands at 105 k-points) on 16 vCPUs (AMD EPYC), summing to 1.8 min.", "BoltzTraP2, band interpolation and Boltzmann transport (10 atoms, 9 bands, 188 irreducible k-points): 5 s on 4 vCPUs (AMD EPYC).", "BoltzTraP2, band interpolation and search for valleys (10 atoms, 9 bands, 188 irreducible k-points): 4 s on 4 vCPUs (AMD EPYC).", "Together these used 40 vCPU-minutes."]}}